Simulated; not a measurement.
{"formula": "La2MnTiS6", "space_group": "P2_1/c", "property": "lattice thermal conductivity", "of": {"temperature_K": 300}, "method": {"name": "the phonons' Boltzmann equation with three-phonon, four-phonon and isotope scattering but none by spins, and wave-like tunnelling between branches, on forces from r²SCAN", "program": "The DFT code, phono3py 4.13 and FourPhonon 1.3, with our own scripts for the force constants", "known_error": "In our test of r²SCAN near 300 K on 7 crystals with such strongly damped phonons, it was typically a factor of 1.4 from the measured value, and mostly too low. None of those was a metal or a magnet, or held hydrogen."}, "notes": ["The crystal is taken as perfectly ordered, and any mixing of its elements on one kind of site, as in a solid solution, would usually lower the conductivity, and greatly if their masses differ widely.", "The conductivity is a mean over directions, for the perfect lattice as it is at 0 K, whether or not that survives to this temperature.", "The force constants were fitted to the forces in 36 randomly displaced supercells, with Born charges found by perturbation theory with PBEsol+U, on the crystal as relaxed in that, with a U of 3.9 eV on Mn.", "The strongest bonds set the cubic forces' share, which says little of a loosely held atom.", "The carriers' medians are weighted by the heat that each mode carries, and that of the free path needn't be the product of the other two. These medians follow whichever modes still carry the heat, so more scattering can raise them.", "Branches are counted from the lowest at each wavevector.", "The phonons' mesh has 315 wavevectors, and a listed mode's share of the heat is that of all its equivalent wavevectors together. The modes nearest Γ also stand for the longer waves that the mesh misses, so their shares, and those of the lowest frequencies, depend on the mesh.", "Tunnelling between branches is in the conductivity, and is left out of the shares of the heat and of the medians.", "An element's sites are numbered in the order in which the structure lists them.", "The heat capacity and the diffusivity too are the vibrations' alone.", "Wavevectors q are in the reciprocal axes of the conventional cell.", "The remaining notes are on the crystal's structure and ground state.", "r²SCAN can choose the wrong magnetic order, or give one to a crystal that really has none."], "caution": "Some of these results are doubtful; see the notes after them.", "values": {"conductivity_W_per_m_K": 1.4, "conductivity_by_axis_W_per_m_K": {"a": 1.2, "b": 1.3, "c": 1.4}, "principal_conductivities_W_per_m_K": [1.2, 1.3, 1.6], "isotopically_pure_conductivity_W_per_m_K": 1.4, "conductivity_in_100_nm_grains_W_per_m_K": 1.2, "conductivity_by_axis_within_one_100_nm_grain_W_per_m_K": {"a": 1.0, "b": 1.1, "c": 1.2}, "frequency_below_which_heat_is_carried_in_100_nm_grains_cm-1": {"50%": 50, "90%": 174}, "percent_of_heat_by_the_lowest_three_branches_in_100_nm_grains": 55, "lattice_thermal_diffusivity_mm2_per_s": 0.78, "isochoric_heat_capacity_MJ_per_m3_K": 1.78, "heat_carriers": {"median_free_path_nm": 15, "median_speed_km_per_s": 2.4, "median_lifetime_ps": 5.5, "percent_of_heat_capacity_that_carries_half_the_heat": 0.57}, "frequency_below_which_heat_is_carried_cm-1": {"50%": 41, "90%": 148}, "percent_of_heat_by_frequency_cm-1": {"0 to 25": 20, "25 to 50": 40, "50 to 75": 13, "75 to 100": 5, "100 to 125": 8, "125 to 150": 4, "150 to 175": 2, "175 to 200": 1, "200 to 225": 1, "225 to 250": 1, "over 250": 5}, "percent_of_heat_by_branch": {"1": 19, "2": 23, "3": 22, "4": 3, "5": 2, "6": 2, "7 to 60": 29}, "modes_that_carry_the_most_heat": [{"branch": 3, "at": "q = (1/9, 0, −1/5)", "equivalent_wavevectors": 2, "frequency_cm-1": 31, "speed_km_per_s": 4.6, "lifetime_ps": 22, "percent_of_heat": 4.8}, {"branch": 2, "at": "q = (0, 1/7, 0)", "equivalent_wavevectors": 2, "frequency_cm-1": 23, "speed_km_per_s": 3.3, "lifetime_ps": 30, "percent_of_heat": 3.7}, {"branch": 3, "at": "q = (1/9, 0, 0)", "equivalent_wavevectors": 2, "frequency_cm-1": 35, "speed_km_per_s": 4.9, "lifetime_ps": 13, "percent_of_heat": 3.4}, {"branch": 3, "at": "q = (0, 0, 1/5)", "equivalent_wavevectors": 2, "frequency_cm-1": 37, "speed_km_per_s": 4.9, "lifetime_ps": 12, "percent_of_heat": 3.1}, {"branch": 2, "at": "q = (0, 0, 1/5)", "equivalent_wavevectors": 2, "frequency_cm-1": 24, "speed_km_per_s": 3.2, "lifetime_ps": 26, "percent_of_heat": 3.0}, {"branch": 3, "at": "q = (0, 1/7, 0)", "equivalent_wavevectors": 2, "frequency_cm-1": 35, "speed_km_per_s": 5.0, "lifetime_ps": 9.7, "percent_of_heat": 2.8}, {"branch": 3, "at": "q = (1/9, 1/7, −1/5)", "equivalent_wavevectors": 4, "frequency_cm-1": 47, "speed_km_per_s": 4.7, "lifetime_ps": 5.6, "percent_of_heat": 2.2}, {"branch": 1, "at": "q = (1/9, 0, −1/5)", "equivalent_wavevectors": 2, "frequency_cm-1": 17, "speed_km_per_s": 2.5, "lifetime_ps": 33, "percent_of_heat": 2.1}], "heat_capacity_weighted_anharmonic_linewidth_percent_of_frequency": 5.2, "cubic_forces_at_classical_thermal_displacements_percent_of_harmonic": 18, "four_phonon_percent_of_heat_carrying_phonons_scattering": 11, "tunnelling_percent_of_conductivity": 27}, "structure": {"cell": {"a": 6.456, "b": 7.115, "c": 11.352, "beta": 124.31}, "sites": [["La", "4e", 0.2149, 0.0964, 0.7488], ["Mn", "2a", 0, 0, 0], ["Ti", "2d", 0.5, 0, 0.5], ["S", "4e", 0.1386, 0.1827, 0.4495], ["S", "4e", 0.2716, 0.6971, 0.448], ["S", "4e", 0.3586, 0.0215, 0.2532]], "relaxed_in": "r²SCAN", "starting_structure": "a calculated one from the Alexandria database"}, "ground_state": {"method": "r²SCAN", "program": "dft", "energy_above_hull_meV_per_atom": 0, "magnetic_order": "antiferromagnetic"}, "notes_on_the_results": {"notes": ["The direction of the lowest principal value lies 9° from a.", "The forces are those of the antiferromagnetic state that was calculated, at 0 K. Its spins then have less symmetry than the crystal, so the fit averages the force constants over their domains, and misses the harmonic forces by 0.2%. Heat that the spins carry is left out, and so is their scattering of phonons. That scattering would lower the lattice's part, above all where the spins are disordered. In our test at 300 K, MnF₂, MnO and MnTe, and NiO and Fe₂O₃ with a U, came out at 0.7 to 1.4 times their measured conductivities, but Cr₂O₃ at 3.4 times.", "The conductivity would be 9% higher without four-phonon scattering, and unchanged in the relaxation-time approximation.", "Our own correction for the longest sound waves, which phono3py's mesh samples poorly, gives 13% of the conductivity.", "The grains' walls are taken to scatter every phonon. The conductivity in grains includes 0.37 W/(m K) of tunnelling, which was calculated again with the walls' scattering added to the modes' widths. The values by axis within one grain include tunnelling.", "Tunnelling isn't calculated again for the mean values without four-phonon scattering and with one isotope of each element, but is held at 0.37 W/(m K).", "By the fitted force constants, the lowest optical mode at Γ is 49 cm⁻¹, with 48% of its kinetic energy on La, 24% on Ti, 15% on S and 13% on Mn; and the lowest mode of the waves that double the cell, at q = (1/2, 0, 0), is 30 cm⁻¹, moving the atoms mostly along a, with 69% of its kinetic energy on La and 22% on S (14% on S3). Under 40 cm⁻¹ the fit can be off by tens of cm⁻¹, and can hide a weak instability. A mode can be low because its atoms are heavy, so these shares needn't show which atom is held most loosely.", "At 300 K its phonons are strongly damped. Heat then also shifts their frequencies, which is left out, and can change the value by a third or more.", "A separate calculation of its harmonic spectrum, by frozen waves, found no imaginary mode at its own wavevectors.", "The remaining notes are on the crystal's structure and ground state.", "Without a U, the gap in r²SCAN of a compound with moments on an open d shell can be several times too narrow."]}, "run_times": {"this_property": ["Drawing of randomly displaced supercells: 3 s on 4 vCPUs (AMD EPYC).", "r²SCAN single point, 40 runs (spin-polarised): from 53 s (120 atoms, 4 k-points) to 6.1 min (200 atoms, 2×2×2 k-mesh) on 16 vCPUs (AMD EPYC), summing to 73 min.", "PBEsol+U single point, 3 runs (40 atoms, spin-polarised): from 16 s (12 k-points) to 46 s (64 k-points) on 16 vCPUs (AMD EPYC), summing to 1.8 min.", "PBEsol+U relaxation (40 atoms, 24 k-points, spin-polarised, 5 steps): 39 s on 16 vCPUs (AMD EPYC).", "PBEsol+U single point with band energies, 2 runs (40 atoms, 48 k-points, spin-polarised): 81 s (bands at 45 k-points) and 3.0 min (bands at 105 k-points) on 16 vCPUs (AMD EPYC).", "PBEsol+U DFPT permittivity and Born charges with their ground state (40 atoms, 30 k-points, further k-points of its own for the field's response, spin-polarised): 17 min on 16 vCPUs (AMD EPYC).", "phono3py and FourPhonon, phonon Boltzmann transport with three-phonon scattering and randomly sampled four-phonon processes, after a fit of force constants to given forces (20 atoms, 315 three-phonon q-points): 5.8 min on 16 vCPUs (AMD EPYC).", "Together these used 27 vCPU-hours."]}}